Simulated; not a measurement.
{"formula": "CsCdPuTe3", "space_group": "Cmcm", "property": "electric field gradients and quadrupole couplings", "method": {"name": "r²SCAN+rVV10", "program": "dft", "known_error": "In our tests on 74 crystals, none a known magnet or with a U, 83 quadrupole couplings lay typically 10% from the measured ones, but small ones can be far off, and in four salts with nearly degenerate d orbitals Fe's Mössbauer splittings were mostly 1.6 to 3 times too large."}, "notes": ["The gradients are for atoms at rest. Vzz is the tensor's principal value of largest size. A coupling is the size of eQVzz/h, for the isotope's tabulated quadrupole moment Q (Stone, IAEA, INDC(NDS)-0833, 2021). A site's number counts its element's sites in the structure's order.", "Spin–orbit coupling is left out, which can move the gradients at and beside Pu and Te. In our tests it moved some heavy elements' by next to nothing, and Bi's in Bi₂Se₃ by over half.", "The gradients are those of the magnetic state, whose order, uneven filling of the orbitals or slight distortion can give a site a gradient or an asymmetry that the structure's symmetry forbids. Where it makes a site's atoms differ, the largest is given. An NQR line leaves out the hyperfine field of that order, which would split it.", "The remaining notes are on the crystal's structure and ground state.", "A partly filled 5f shell has several states in r²SCAN, and a calculation can end in one that is up to 0.1 eV per atom above the lowest, with another gap and another ranking of the magnetic orders.", "r²SCAN+rVV10 can choose the wrong magnetic order, or give one to a crystal that really has none."], "caution": "Some of these results are doubtful; see the notes after them.", "structure": {"cell": {"a": 4.57, "b": 16.676, "c": 11.934}, "sites": [["Cs", "4c", 0, 0.2523, 0.25], ["Cd", "4c", 0, 0.5405, 0.25], ["Pu", "4a", 0, 0, 0], ["Te", "4c", 0, 0.9349, 0.25], ["Te", "8f", 0, 0.3734, 0.549]], "relaxed_in": "r²SCAN+rVV10", "starting_structure": "a calculated one from the Open Quantum Materials Database"}, "values": {"sites": {"Cs": {"Vzz_1e21_V_per_m2": 2.46, "asymmetry": 0.34, "Vzz_axis": "along a", "isotope": "133Cs", "quadrupole_coupling_size_MHz": 0.204, "highest_NQR_line_MHz": 0.043}, "Cd": {"Vzz_1e21_V_per_m2": -5.58, "asymmetry": 0.3}, "Pu": {"Vzz_1e21_V_per_m2": null}, "Te1": {"Vzz_1e21_V_per_m2": -18.9, "asymmetry": 0.8}, "Te2": {"Vzz_1e21_V_per_m2": 24.2, "asymmetry": 0.04}}}, "ground_state": {"method": "r²SCAN+rVV10", "program": "dft", "energy_above_hull_meV_per_atom": 0, "magnetic_order": "ferromagnetic", "kind_of_order_is_decided_in_this_method": false}, "notes_on_the_results": {"notes": ["In 10²¹ V/m², Vzz comes out as +13.3 (asymmetry 0.50) at Pu. That isn't given as a value, since the f shell may be partly filled, and this calculation can't be relied on for which of its orbitals are filled.", "Where the asymmetry is near 1, Vzz's sign and axis say little.", "The remaining notes are on the crystal's structure and ground state.", "The ground state's moments on plutonium are the spins alone, without the orbital moments that spin–orbit coupling brings. The real moments on plutonium, and their order, may be quite different, or they may vanish.", "The magnetic order is undecided, since the lowest states are too close to rank with confidence.", "The gap depends on the order: in r²SCAN+rVV10 and on the same k-points, another state, with opposed spins and no net moment, has a gap that is 0.07 eV wider.", "In r²SCAN+rVV10, a gap as narrow as this crystal's is often half the real one, or less."]}, "run_times": {"this_property": ["r²SCAN+rVV10 single point with electric field gradients (12 atoms, 96 k-points, spin-polarised): 69 s on 16 vCPUs (Intel Xeon)."]}}